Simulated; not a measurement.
{"step": "CF2C(O)O* → CF2* + CO2*", "face": "Rh(100)", "about": "Part of a network of reactions for the thermal atomic layer deposition of Rh on itself. The slab was cut from the crystal at rev-vdW-DF2's lattice (a = 3.811 Å), and is 7.6 Å thick, with its lowest 60% of atoms held. In rev-vdW-DF2 its surface energy is 14% above that of the lowest face that was tried, (111). In rev-vdW-DF2's tests of this slab with Cl, CO and an adatom, a finer k-mesh than the energies' moved an energy of adsorption by up to 0.01 eV (0.6%), a wider cell (where the site was the same) by 0.007 eV (0.4%), and more held layers by 0.02 eV (1.1%), where the percentages are of those energies' mean size.", "method": "Plane-wave PAW DFT in our DFT code. rev-vdW-DF2 made the structures and vibrations, from starts that learned potentials proposed, and r²SCAN+rVV10, optB88-vdW and RPBE are single points on those structures. optB88-vdW is close kin to rev-vdW-DF2, so their agreement shows little, and RPBE has no dispersion, so it binds large fragments too weakly. A star marks what is adsorbed. Each fragment is alone in its cell on a clean face, where a film that grows is crowded and rough. Energies are electronic, with no zero-point energy unless they say so. The slab is Rh80, with its lowest 48 atoms held, in a cell of 1.16 nm² by 22.5 Å, with a dipole correction. Its k-mesh is 2×2 shifted for structures and 3×3 for energies, which are extrapolated from a Gaussian smearing of 0.2 eV. Each energy had a search for lower electronic states. rev-vdW-DF2's also tested for a magnet, and the other methods have spin only where it found one. Wavenumbers are with the slab held still, so by the reduced mass the stretch of a bond to one of its atoms is too low, by up to about half where that atom is much the lighter. Reactants and products are each at their lowest found, and apart, from runs that aren't among those timed here. Atoms count as bonded within 1.22 times the sum of their covalent radii plus 0.1 Å, and hollows of different stacking aren't told apart.", "search": "The learned potential PET-MAD began 18 scans and 40 guesses with the bonds half made, and refined the lowest, which it also tried at 24 other places. Another learned potential climbed from 32 copies of the lowest tops. DFT tried 2 of the lowest paths, and a lower one may exist. Moves between sites and conformers are taken to be faster than the step. One calculator jumped between all these structures, which is the likely cause of any warning on its trajectory's energy.", "known_errors": ["Against 15 barriers of small molecules on Ru, Rh, Ir and NiAl, derived from measurements (three are those of functionals that match molecular beams, one of them RPBE), the mean absolute error was 0.41 eV (46% of the mean size) in rev-vdW-DF2, 0.50 (55%) in r²SCAN+rVV10, 0.35 (39%) in optB88-vdW and 0.16 (18%) in RPBE. On average rev-vdW-DF2 put the 7 from the gas 0.56 eV (77%) too low, the 5 splittings on the surface 0.29 eV (31%) too low and the 3 recombinations 0.28 eV (22%) too high. In rev-vdW-DF2, 29 differences between them of over 0.2 eV (0.87 on average) were 58% off, and 86% had the right sign. So rev-vdW-DF2 missed our pass mark (0.2 eV and 25%, with differences under 50% off and 85% right in sign). RPBE met it. Trends between faces are barely tested. No measured case had a halogen, a precursor or a large ligand, or was on Mo or a silicide.", "A random 162 steps were searched again on PET-MAD alone, about three times as hard and from another seed. In rev-vdW-DF2 its top was over 0.1 eV lower (about 14% of a typical barrier) in 24, and that much higher in 11. Only 10 of the lower ones were converged saddles that lead to the products, and those were at most 0.5 eV lower.", "As a test of the program alone, VASP made r²SCAN+rVV10 single points on the same structures for 1099 steps of smaller fragments without spin. Its barriers differed from our DFT code's by a mean 0.004 eV (0.6% of their mean size), and by at most 0.03."], "outcome": "The top is a saddle that was converged on DFT's forces, with a negative curvature along its mode. DFT relaxations from its two sides gave the structures before and after it. Those could stop at 0.05 eV/Å, so either may be a shelf and no true minimum.", "top_above_the_reactants_eV": {"rev-vdW-DF2": 0.87, "r²SCAN+rVV10": 0.91, "optB88-vdW": 0.92, "RPBE": 0.84, "range": "0.08 eV, 9% of their mean size (0.05 eV without RPBE)"}, "reaction_energy_eV": {"rev-vdW-DF2": -0.34, "r²SCAN+rVV10": -0.39, "optB88-vdW": -0.29, "RPBE": -0.37, "range": "0.10 eV, 29% of their mean size (0.10 eV without RPBE)", "signs": "agree"}, "rates": {"about": "By transition-state theory, at kT/h over the highest in free energy of the top and the two sides, with no tunnelling, diffusion or count of equivalent paths. Where two fragments meet, a constant is per site, and is to be multiplied by both coverages. The adsorbate's atoms vibrate harmonically on a rigid slab, with imaginary modes and those under 50 cm⁻¹ raised to that, which understates the entropy of what is loosely bound.", "°C": [200, 300, 400], "forward": {"rev-vdW-DF2_zero_point_change_to_the_top_eV": -0.07, "rev-vdW-DF2_prefactor_over_the_top_at_300_°C_per_s": "2.0e+13", "log10_rate_constant_per_s": {"rev-vdW-DF2": [4.8, 6.3, 7.4], "r²SCAN+rVV10": [4.3, 6.0, 7.1], "optB88-vdW": [4.2, 5.9, 7.0], "RPBE": [5.1, 6.6, 7.6], "range": [0.9, 0.7, 0.6], "range_without_RPBE": [0.6, 0.4, 0.4]}}, "backward": {"rev-vdW-DF2_zero_point_change_to_the_top_eV": 0.0, "rev-vdW-DF2_prefactor_over_the_top_at_300_°C_per_s": "5.9e+12", "log10_rate_constant_per_s": {"rev-vdW-DF2": [-0.1, 2.1, 3.7], "r²SCAN+rVV10": [-1.1, 1.4, 3.1], "optB88-vdW": [-0.2, 2.1, 3.7], "RPBE": [-0.1, 2.1, 3.7], "range": [1.0, 0.7, 0.6], "range_without_RPBE": [1.0, 0.7, 0.6]}}}, "in_rev-vdW-DF2": {"apart": {"CF2C(O)O*": "O to 1 Rh; O to 2 Rh; C to 1 Rh", "CF2*": "C to 2 Rh", "CO2*": "O to 2 Rh; C to 2 Rh; O to 1 Rh"}, "along_the_path": {"before": {"eV_against_the_top_on_the_structures_mesh": -0.86, "parting_C2–C4_Å": 1.51, "bonded": "O to 2 Rh; O to 1 Rh; C to 1 Rh"}, "top": {"eV_against_the_top_on_the_structures_mesh": 0.0, "parting_C2–C4_Å": 2.0, "bonded": "O to 2 Rh; C to 2 Rh; O to 1 Rh; C to 1 Rh"}, "after": {"eV_against_the_top_on_the_structures_mesh": -1.2, "parting_C2–C4_Å": 2.93, "bonded": "O to 2 Rh; C to 2 Rh (×2); O to 1 Rh"}}, "at_the_top": {"bonds_to_the_slab_Å": {"O1–Rh(s)": [2.15, 2.23], "C2–Rh(s)": [2.23, 2.26], "O3–Rh(s)": [2.13], "C4–Rh(s)": [1.91]}, "own_bonds_Å": {"O1–C2": 1.32, "C2–O3": 1.26, "C4–F5": 1.33, "C4–F6": 1.33}, "bader_charge_e": -0.82, "bader_charges_e": {"O1": -1.01, "C2": 1.29, "O3": -1.02, "C4": 1.17, "F5": -0.62, "F6": -0.63}, "work_function_eV": {"clean": 5.37, "with_it": 5.54}, "d_band_centre_of_the_bonded_atoms_when_clean_eV": -1.69, "largest_move_of_a_slab_atom_Å": 0.23, "wavenumbers_cm-1": "461i 52 93 125 183 229 258 268 290 304 347 497 632 650 975 1083 1118 1390", "structure_Å": "O1 0.00 0.00 1.62; C2 -0.10 1.32 1.64; O3 -1.05 1.96 2.17; C4 1.64 2.17 2.10; F5 1.39 3.19 2.90; F6 2.34 1.28 2.80; Rh(s) 1.33 -0.61 0.05; Rh(s) -1.46 -0.62 0.05; Rh(s) 1.37 2.19 0.20; Rh(s) -1.50 2.20 0.10"}}, "run_times": ["a search for a fragment's poses with the learned potential PET-MAD (86 atoms): 634 s on 16 vCPUs (AMD EPYC).", "a search for a step's saddles with the learned potential PET-MAD (86 atoms): 1,496 s on 16 vCPUs (Intel Xeon).", "rev-vdW-DF2 search for a saddle and its ends in our DFT code, with the learned potential PET-MAD choosing the steps (86 atoms): 816 s on 16 vCPUs (AMD EPYC).", "rev-vdW-DF2 relaxation of a slab in our DFT code (80 atoms): 67 s on 16 vCPUs (Intel Xeon).", "rev-vdW-DF2 single point on a slab in our DFT code, with a search for lower electronic states, 3 runs (80 to 86 atoms): 26 to 531 s each on 16 vCPUs (AMD EPYC).", "r²SCAN+rVV10 single point on a slab in our DFT code, with a search for lower electronic states, 2 runs (80 to 86 atoms): 309 to 433 s each on 16 vCPUs (Intel Xeon).", "optB88-vdW single point on a slab in our DFT code, with a search for lower electronic states, 2 runs (80 to 86 atoms): 88 to 98 s each on 16 vCPUs (Intel Xeon).", "RPBE single point on a slab in our DFT code, with a search for lower electronic states, 2 runs (80 to 86 atoms): 41 to 45 s each on 16 vCPUs (AMD EPYC, Intel Xeon).", "searches for saddles and their ends with a learned potential, and not DFT (86 atoms): 14 s on one shared H100.", "rev-vdW-DF2 force constants of an adsorbate by finite differences in our DFT code (86 atoms): 992 s on 16 vCPUs (Intel Xeon)."]}